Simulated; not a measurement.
{"formula": "ZnBeTe2", "space_group": "Pmc2_1", "property": "dielectric response", "method": {"name": "r²SCAN perturbation theory for the field, and r²SCAN+rVV10 finite displacements for the vibrations, at 0 K", "program": "dft", "known_error": "In our tests against measurements, in r²SCAN, electronic permittivities of main-group and closed-shell compounds were typically 4% too high (65 crystals), and static ones under 20 were 4% off (85, mostly measured at room temperature)."}, "notes": ["The indices and the reflectance, at normal incidence, hold well below the gap and above the vibrations, and the polarisability is by Clausius and Mossotti's relation. A single permittivity is a mean over directions, and the single index and the reflectance follow from the mean electronic permittivity. The principal indices are listed lowest first, and the birefringence is their spread.", "Tensors have x along a and y in the plane of a and b, and a Born tensor is that of the atom at its site's listed position, with a row for each direction of the field. An element's sites are numbered in the structure's order.", "The listed frequencies are harmonic, at Γ and transverse, with each degenerate set given once. Stability away from Γ wasn't calculated.", "The static permittivity is for a cell that keeps its shape, so it leaves out any part from a piezoelectric strain.", "The values leave out spin–orbit coupling.", "The remaining notes are on the crystal's structure and ground state.", "The gap in r²SCAN+rVV10 is typically 20 to 30% too narrow, by our tests.", "With spin–orbit coupling a gap in r²SCAN+rVV10 is usually too narrow, so it needn't be nearer the real one than the gap without."], "structure": {"cell": {"a": 4.118, "b": 7.172, "c": 6.815}, "sites": [["Zn", "2a", 0, 0.1702, 0], ["Be", "2b", 0.5, 0.3381, 0.4963], ["Te", "2a", 0, 0.1796, 0.385], ["Te", "2b", 0.5, 0.3486, 0.8568]], "relaxed_in": "r²SCAN+rVV10", "starting_structure": "a calculated one from the Alexandria database"}, "values": {"static_permittivity": 9.14, "electronic_permittivity": 7.28, "ionic_permittivity": 1.86, "refractive_index": 2.7, "principal_refractive_indices": [2.676, 2.697, 2.723], "birefringence": 0.047, "reflectance_below_the_gap": 0.211, "electronic_polarisability_Å3_per_formula_unit": 16.3, "static_permittivity_tensor": [[8.99, 0, 0], [0, 9.0, 0], [0, 0, 9.43]], "electronic_permittivity_tensor": [[7.16, 0, 0], [0, 7.27, 0], [0, 0, 7.41]], "born_charges_e": [{"site": "Zn", "mean": 1.88, "tensor": [[1.76, 0, 0], [0, 1.91, -0.09], [0, 0.02, 1.97]]}, {"site": "Be", "mean": 1.49, "tensor": [[1.54, 0, 0], [0, 1.37, -0.08], [0, 0.03, 1.55]]}, {"site": "Te1", "mean": -1.65, "tensor": [[-1.71, 0, 0], [0, -1.6, -0.05], [0, -0.03, -1.66]]}, {"site": "Te2", "mean": -1.71, "tensor": [[-1.59, 0, 0], [0, -1.68, -0.02], [0, -0.06, -1.86]]}], "infrared_active_frequencies_cm-1": [53, 74, 79, 102, 130, 144, 152, 183, 184, 188, 190, 193, 404, 428, 446, 454, 470], "permittivity_that_each_adds": [0.0, 0.08, 0.01, 0.1, 0.04, 0.01, 0.0, 0.0, 0.23, 0.29, 0.31, 0.07, 0.3, 0.14, 0.12, 0.03, 0.14], "other_optical_frequencies_cm-1": [48, 60, 185, 410], "highest_polar_longitudinal_frequency_cm-1": 485}, "ground_state": {"method": "r²SCAN+rVV10", "program": "dft", "energy_above_hull_meV_per_atom": 18, "magnetic_order": "none"}, "notes_on_the_results": {"notes": ["Of the 1.86 that the ions add to the mean permittivity, 0.31 comes from the vibration at 190 cm⁻¹ (kinetic energy 60% Zn and 40% Te), 0.30 from that at 404 cm⁻¹ (94% Be) and 0.29 from that at 188 cm⁻¹ (68% Zn and 32% Te). The lowest vibration that adds 0.1 or more is at 102 cm⁻¹ (73% Te and 23% Zn), and adds 0.10. The polar vibrations' mean frequency, weighted by what each adds and taken over inverse squares, is 202 cm⁻¹. That leaves out those under 79 cm⁻¹, which together add only 0.08.", "The lowest optical vibration's kinetic energy is 61% Te and 39% Zn, and the highest one's 97% Be."]}, "run_times": {"this_property": ["r²SCAN+rVV10 finite-difference Γ-point phonons with their ground state (8 atoms, 72 k-points): 88 s on 16 vCPUs (Intel Xeon).", "r²SCAN DFPT permittivity and Born charges with their ground state (8 atoms, 72 k-points, further k-points of its own for the field's response): 32 s on 16 vCPUs (AMD EPYC).", "Together these used 32 vCPU-minutes."]}}